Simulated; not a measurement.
{"formula": "Rb2YbCuCl6", "space_group": "Fm-3m", "property": "magnetic ground state among collinear orders", "method": {"name": "r²SCAN+rVV10", "program": "dft", "known_error": "On compounds of Ce, Yb and the actinides in our tests, it told rightly whether a magnet has a net moment or is an antiferromagnet in 29 of 41, and gave moments to 30 of 43 that have no magnetic order. Its competing phases and elements may have used any of our builds. Put on one zero, their energies agreed within 0.13 meV per atom in nine of ten, but about one magnetic run in fifty ended in another state."}, "notes": ["The moments are spins alone, and a site's is that within a sphere whose radius is about 0.4 of its atom's shortest bond.", "The values with spin–orbit coupling rest on a further run, with no atom moved and the spins started along c. All the others leave it out.", "r²SCAN binds trivalent Yb too weakly, by about 0.6 eV for each Yb atom beyond its usual error, and divalent YbCl₂ by 0.4, in our tests against measurement. It also puts Yb's filled 4f levels too high, which narrows the gap of a compound of divalent Yb or closes it.", "r²SCAN+rVV10 can give a metal moments that are too large, or that the real one lacks, and can choose the wrong order."], "caution": "Some of these results are doubtful; see the notes after them.", "structure": {"cell": {"a": 10.147}, "sites": [["Rb", "8c", 0.25, 0.25, 0.25], ["Yb", "4a", 0, 0, 0], ["Cu", "4b", 0.5, 0.5, 0.5], ["Cl", "24e", 0.2568, 0, 0]], "relaxed_in": "r²SCAN+rVV10", "starting_structure": "a guess, made by putting other elements into another crystal's structure, and relaxing or resizing it with learned potentials"}, "values": {"magnetic_order": "ferromagnetic", "kind_of_order_is_decided_in_this_method": false, "net_moment_μB_per_formula_unit": 1.0, "magnetisation_T": 0.045, "site_moments_μB": {"Yb": 0.61, "Cu": 0.28}, "spin_polarisation_at_fermi_level_percent": -100, "whole_band_gap_of_the_insulating_spin_eV": 4.11, "with_spin_orbit": {"sizes_of_spin_moments_μB": {"Yb": 0.53, "Cu": 0.26}, "net_spin_moment_μB_per_formula_unit": 0.89}, "without_it_on_the_same_k_points": {"sizes_of_spin_moments_μB": {"Yb": 0.61, "Cu": 0.28}, "net_spin_moment_μB_per_formula_unit": 1.0}, "list_of_orders_from_another_structure_or_filling": [{"order": "parallel spins", "energy_meV_per_magnetic_atom": 0}, {"order": "spins opposed in 2/3 of the Cu–Cu pairs at 7.16 Å and 1/3 of the Cu–Yb pairs at 5.07 Å", "energy_meV_per_magnetic_atom": 2.6}, {"order": "spins opposed in 2/3 of the Cu–Cu pairs at 7.16 Å and 2/3 of the Cu–Yb pairs at 5.07 Å", "energy_meV_per_magnetic_atom": 18.4}, {"order": "spins opposed in all of the Cu–Cu pairs at 7.16 Å and half of the Cu–Yb pairs at 5.07 Å", "energy_meV_per_magnetic_atom": 123}, {"order": "Cu opposed to Yb (spins opposed in none of the Cu–Cu pairs at 7.16 Å and all of the Cu–Yb pairs at 5.07 Å)", "energy_meV_per_magnetic_atom": 133}]}, "ground_state": {"method": "r²SCAN+rVV10", "program": "dft", "energy_above_hull_meV_per_atom": 0}, "notes_on_the_results": {"notes": ["By their coarse meshes of k-points, the list's energies can be several meV off.", "The runs in the list of orders had another structure, spin state or filling of the orbitals than the ground state, so their energies don't measure the coupling of its spins.", "The polarisation is averaged over about 0.1 eV, and is negative since it favours the minority spin.", "The magnetic order is undecided, since the lowest states are too close to rank with confidence. One of them has opposed spins and no net moment, and the values are for another.", "This is the lowest state found from 16 collinear starts. The list's distances and energies, per Yb, are from rougher runs with fewer k-points, on one structure close to the final one. With the two compared states relaxed and with the full k-points, the best other state lies 1.8 meV per Yb higher. The list leaves out further states, from +29 up.", "Parallel spins gain 98 meV per Yb on leaving the crystal's symmetry, under which the electrons share a degenerate level's orbitals equally. That comes from filling some of those orbitals rather than others, together with the distortion, and mostly from the filling if the atoms hardly move.", "A distortion to a lower symmetry strains the crystal by up to 0.4% and shifts atoms by up to 0.01 Å, which is averaged out in the structure that is given.", "It is a half-metal, with its gap in the majority spin.", "With an open 4f shell on Yb, the crystal may really have a gap: in our tests r²SCAN left none in NaYbS₂, to which HSE06 gave 2.2 eV."]}}